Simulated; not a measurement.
{"formula": "C18H19NO2", "space_group": "P-1", "property": "band gap", "method": {"name": "HSE06, without phonons or spin–orbit coupling, but for the values that name the coupling", "program": "dft", "known_error": "In our tests on crystals of molecules or rare-gas atoms, HSE06's gap was 2 to 4.6 eV narrower than our G₀W₀'s and 3.8 narrower than one measured band gap, though 0.3 above one edge of absorption."}, "notes": ["Coordinates of k are in the reciprocal axes of the conventional cell."], "structure": {"cell": {"a": 7.811, "b": 8.568, "c": 11.408, "alpha": 74.74, "beta": 77.29, "gamma": 89.54}, "sites": [["C", "2i", 0.0317, 0.2827, 0.1137], ["C", "2i", 0.0206, 0.7433, 0.4874], ["C", "2i", 0.04, 0.1176, 0.1235], ["C", "2i", 0.0998, 0.6235, 0.562], ["C", "2i", 0.1125, 0.9832, 0.8302], ["C", "2i", 0.1132, 0.8902, 0.4231], ["C", "2i", 0.1286, 0.6528, 0.8496], ["C", "2i", 0.1959, 0.71, 0.1412], ["C", "2i", 0.2696, 0.6509, 0.575], ["C", "2i", 0.2725, 0.919, 0.7934], ["C", "2i", 0.2814, 0.7536, 0.8019], ["C", "2i", 0.2839, 0.9166, 0.4335], ["C", "2i", 0.3534, 0.516, 0.6496], ["C", "2i", 0.3623, 0.798, 0.5099], ["C", "2i", 0.375, 0.6377, 0.1399], ["C", "2i", 0.3752, 0.5395, 0.2725], ["C", "2i", 0.4569, 0.6895, 0.7666], ["C", "2i", 0.4784, 0.2298, 0.9101], ["H", "2i", 0.0314, 0.5075, 0.6117], ["H", "2i", 0.0527, 0.9844, 0.3644], ["H", "2i", 0.112, 0.2776, 0.5221], ["H", "2i", 0.1071, 0.1121, 0.8214], ["H", "2i", 0.0903, 0.6158, 0.1686], ["H", "2i", 0.1509, 0.3603, 0.0791], ["H", "2i", 0.1353, 0.5238, 0.8589], ["H", "2i", 0.1657, 0.0678, 0.0959], ["H", "2i", 0.17, 0.7827, 0.2084], ["H", "2i", 0.1906, 0.788, 0.0497], ["H", "2i", 0.2612, 0.4536, 0.3084], ["H", "2i", 0.3546, 0.0304, 0.3806], ["H", "2i", 0.3505, 0.2778, 0.9009], ["H", "2i", 0.3912, 0.9968, 0.7565], ["H", "2i", 0.3702, 0.6202, 0.3326], ["H", "2i", 0.393, 0.5549, 0.0798], ["H", "2i", 0.4711, 0.171, 1.0085], ["H", "2i", 0.4969, 0.8172, 0.5158], ["H", "2i", 0.5029, 0.1384, 0.858], ["O", "2i", 0.3333, 0.3765, 0.6457], ["O", "2i", 0.4128, 0.2553, 0.212], ["N", "2i", 0.4689, 0.556, 0.7171]], "relaxed_in": "r²SCAN+rVV10", "starting_structure": "a measured one from the Crystallography Open Database"}, "values": {"band_gap_eV": 4.17, "gap_type": "direct", "valence_top_at": "zone-boundary point k = (0.5, 0, 0)", "conduction_bottom_at": "zone-boundary point k = (0.5, 0, 0)", "least_direct_gap_eV": 4.17, "band_gap_with_spin_orbit_eV": 4.17}, "ground_state": {"method": "r²SCAN+rVV10", "program": "dft", "energy_above_hull_meV_per_atom": 152, "band_gap_eV": 3.38, "magnetic_order": "none"}, "notes_on_the_results": {"notes": ["The valence bands are as high at the zone-boundary point k = (0, 0.5, 0), to within 0.01 eV.", "Spin–orbit coupling doesn't change the gap in r²SCAN on this structure, and so is taken not to change HSE06's.", "The remaining notes are on the crystal's structure and ground state.", "Its volume ends 6% smaller than in the measured structure from which it began. The calculation leaves out thermal and zero-point expansion."]}, "run_times": {"this_property": ["HSE06 single point with band energies (80 atoms, 12 k-points, bands at 7 k-points): 45 s on 32 vCPUs (Intel Xeon).", "r²SCAN single point, 2 runs (80 atoms): 17 s (18 k-points) and 38 s (72 k-points) on 16 vCPUs (Intel Xeon).", "r²SCAN single point with band energies, 3 runs (80 atoms, 18 k-points): from 25 s (bands at 24 k-points) to 56 s (bands at 92 k-points) on 16 vCPUs (Intel Xeon), summing to 1.8 min.", "r²SCAN+SOC single point with band energies (80 atoms, 18 k-points, with a search for the band edges over many further k-points): 86 s on 16 vCPUs (Intel Xeon).", "Together these used 90 vCPU-minutes.", "Of these, the runs added for a study of the band edges with spin–orbit coupling (methods run: r²SCAN, r²SCAN+SOC) used 66 vCPU-minutes.", "A calculation may also rest on runs that weren't added for it."]}}